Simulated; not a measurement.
{"formula": "Ra2TiTaO6", "space_group": "I4/mmm", "property": "relaxed structure and formation energy", "method": {"name": "r²SCAN+U (U = 1.4 eV on Ti)", "program": "dft", "known_error": "On oxides and halides with a U in our tests, it missed measured formation enthalpies by 0.03 eV per atom and volumes by 1% on average."}, "notes": ["A learned potential took the relaxation's first steps, and DFT finished it. No distortion of lower symmetry was looked for, except any that an order of spins or orbitals brings, so the crystal may be unstable against one.", "The values with spin–orbit coupling rest on a further run, with no atom moved and the spins started along c. All the others leave it out.", "The hull is built from a list of measured and predicted phases of these elements, in the same method. Most of those were relaxed by a learned potential and then loosely by DFT, which in a few left the potential's cell as it was.", "The energies of the metals with a U, and of O₂, F₂ and Cl₂, each have a shift that is fitted to measured formation enthalpies.", "A label such as O1 counts that element's sites, in the structure's order.", "The formation energy is relative to bcc Ra, Ti's fitted energy, bcc Ta and O₂'s fitted energy.", "Nearly all the compounds of Ra from which the hull is built are copies of like elements' compounds, so a missing competing phase is likelier than usual.", "Radium has no stable isotope, so this crystal is radioactive.", "Its gap is called direct or indirect in the zone of the magnetic cell, which is twice as large as the crystal's primitive cell and folds its bands.", "In our tests on six oxides and oxyhalides of Ti or V with one d electron, the gap in r²SCAN with a U was 0.1 to 0.7 eV too narrow in three, but about 0.8 too wide in the three whose measured gaps are only 0.1 to 0.2 eV.", "r²SCAN+U can choose the wrong magnetic order, or give one to a crystal that really has none.", "A U can give moments to a compound with one d electron that really has none, as it does the metal SrVO₃, and VO₂, whose ions really pair.", "With a U, an order of the d orbitals can distort a crystal far more than it really does."], "caution": "Some of these results are doubtful; see the notes after them.", "structure": {"cell": {"a": 5.913, "c": 8.103}, "sites": [["Ra", "4d", 0, 0.5, 0.25], ["Ti", "2a", 0, 0, 0], ["Ta", "2b", 0, 0, 0.5], ["O", "4e", 0, 0, 0.2485], ["O", "8h", 0.2605, 0.2605, 0]], "relaxed_in": "r²SCAN+U (U = 1.4 eV on Ti)", "before_relaxation": {"source": "a guess, made by putting other elements into another crystal's structure, with its cell estimated from like compounds, by learned potentials and a fit to DFT's volumes", "space_group": "Fm-3m", "cell": {"a": 8.252}, "sites": [["Ra", "8c", 0.25, 0.25, 0.25], ["Ti", "4a", 0, 0, 0], ["Ta", "4b", 0.5, 0.5, 0.5], ["O", "24e", 0.2531, 0, 0]]}}, "values": {"formation_energy_eV_per_atom": -3.288, "energy_above_hull_meV_per_atom": 0, "band_gap_eV": 0.96, "gap_is_direct": false, "least_direct_gap_eV": 1.04, "density_g_per_cm3": 9.11, "volume_Å3_per_atom": 14.16, "magnetic_order": "antiferromagnetic", "kind_of_order_is_decided_in_this_method": true, "net_moment_μB_per_formula_unit": 0.0, "formation_energy_with_spin_orbit_eV_per_atom": -3.286, "band_gap_with_spin_orbit_eV": 0.95, "dimensions_of_bonding": 3, "is_polar": false, "nearest_neighbours_Å": {"Ta–O": 2.0, "Ti–O": 2.01, "Ra–O": 2.91}, "neighbours": {"Ra": "12 O (8 at 2.91 and 4 at 2.96 Å) [RaO₁₂ cuboctahedron]", "Ti": "6 O (2 at 2.01 and 4 at 2.18 Å) [TiO₆ octahedron]", "Ta": "6 O (4 at 2.00 and 2 at 2.04 Å) [TaO₆ octahedron]", "O1": "1 Ti at 2.01 Å, 1 Ta at 2.04 Å (Ti–O–Ta 180°) and 4 Ra at 2.96 Å", "O2": "1 Ta at 2.00 Å, 1 Ti at 2.18 Å (Ta–O–Ti 180°) and 4 Ra at 2.91 Å"}, "shortest_distances_of_other_pairs_Å": {"Ra–Ti": 3.58, "Ra–Ta": 3.58}, "lowest_mixture_of_other_formulas": [{"formula": "Ra3TiTa2O9", "space_group": "P-3m1", "share_of_atoms": 0.75, "formation_energy_eV_per_atom": -3.253, "structure_is_by_analogy": true}, {"formula": "RaTiO3", "space_group": "Amm2", "share_of_atoms": 0.25, "formation_energy_eV_per_atom": -3.291, "structure_is_by_analogy": true}], "energy_above_that_mixture_meV_per_atom": -26}, "notes_on_the_results": {"notes": ["The crystal's relaxation began in space group Fm-3m with 10 atoms in the primitive cell, and didn't keep that symmetry.", "Through its 12 O, Ra shares faces with 6 Ra, 4 Ti and 4 Ta, and corners with 12 Ra. Through its 6 O, Ti shares faces with 8 Ra, and corners with 6 Ta. Through its 6 O, Ta shares faces with 8 Ra, and corners with 6 Ti.", "Another structure of this formula, one built by analogy with a form of Ba₂TiTaO₆, in space group Fm-3m, lies 3 meV per atom above the crystal, which counts as a tie, and has nearly the same volume.", "Occupations of the d shells' natural orbitals, out of 1 for each spin, with U = 1.4 eV on Ti: Ti, majority 0.97, 0.24, 0.18, 0.12 × 2 and minority 0.21, 0.17, 0.11 × 2, 0.07.", "The electrons with a U may settle in several states, and this is the lowest that a search found in this cell. The orbitals with a U have less symmetry than the starting structure, and the atoms were free to follow."]}, "run_times": {"relaxation_and_ground_state": ["The learned potential PET-MAD, first guess at the structure, which DFT may not use (10 atoms): 12 s on 4 vCPUs (Intel Xeon).", "r²SCAN+U single point, 16 runs: from 10 s (10 atoms, 5×5×5 k-mesh, light settings) to 3.8 min (10 atoms, 4×4×4 k-mesh, spin-polarised) on 4 vCPUs (Intel Xeon), summing to 15 min.", "r²SCAN+U single point, 2 runs (20 atoms, spin-polarised): 33 s (192 k-points) and 37 s (64 k-points, light settings) on 16 vCPUs (Intel Xeon).", "r²SCAN+U search for the lowest filling of the orbitals, 3 runs (spin-polarised, light settings): from 33 s (20 atoms, 8 k-points) to 2.2 min (10 atoms, 16 k-points) on 4 vCPUs (Intel Xeon), summing to 4.7 min.", "r²SCAN+U relaxation (10 atoms, 5×5×5 k-mesh, spin-polarised, 12 steps): 8.8 min on 4 vCPUs (Intel Xeon).", "r²SCAN+U relaxation, 2 runs (10 atoms, 5×5×5 k-mesh, spin-polarised): 25 s (4 steps) and 4.8 min (14 steps) on 16 vCPUs.", "r²SCAN+U single point with band energies, 3 runs (20 atoms, spin-polarised): from 23 s (36 k-points, bands at 12 k-points) to 38 s (192 k-points, bands at 31 k-points) on 16 vCPUs (Intel Xeon), summing to 95 s.", "r²SCAN+U+SOC single point with band energies (20 atoms, 36 k-points, bands at 12 k-points): 2.0 min on 16 vCPUs (Intel Xeon).", "Together these used 4.5 vCPU-hours."]}}